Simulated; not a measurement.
{"formula": "MnFeIrGe", "space_group": "Pmn2_1", "property": "magnetic ground state among collinear orders", "method": {"name": "r²SCAN", "program": "dft", "known_error": "On metals of V to Ni other than oxides and halides in our tests, it told rightly whether a magnet has a net moment or is an antiferromagnet in 82 of 96, made strong magnets' net moments 14% too large on average, and gave moments to 13 of 22 that have no magnetic order. Its competing phases and elements may have used any of our builds. Put on one zero, their energies agreed within 0.13 meV per atom in nine of ten, but about one magnetic run in fifty ended in another state."}, "notes": ["The moments are spins alone, and a site's is that within a sphere whose radius is about 0.4 of its atom's shortest bond.", "The values with spin–orbit coupling rest on a further run, with no atom moved and the spins started along c. All the others leave it out.", "r²SCAN puts the magnetic metals Cr, Fe and Co too low in energy beside many of their compounds, so one that has been made can seem unstable, most of all where that element is among its competing phases.", "Plain r²SCAN's moments in the antiferromagnetic metals that we tested were about right where the measured ones are large, but 1 to 2 μB too high where those are about 2 μB or less. Plain r²SCAN also gives moments, small or large, to many metals that have no magnetic order."], "caution": "Some of these results are doubtful; see the notes after them.", "structure": {"cell": {"a": 4.093, "b": 4.14, "c": 6.26}, "sites": [["Mn", "2a", 0, 0.2349, 0], ["Fe", "2a", 0, 0.7364, 0.2471], ["Ir", "2a", 0, 0.7392, 0.7504], ["Ge", "2a", 0, 0.2498, 0.5005]], "relaxed_in": "r²SCAN", "starting_structure": "a calculated one from the Open Quantum Materials Database"}, "values": {"magnetic_order": "antiferromagnetic", "kind_of_order_is_decided_in_this_method": true, "net_moment_μB_per_formula_unit": 0.0, "site_moments_μB": {"Mn": [3.47, -3.47], "Fe": [2.34, -2.34], "Ir": [0.16, -0.16]}, "with_spin_orbit": {"sizes_of_spin_moments_μB": {"Mn": 3.46, "Fe": 2.36, "Ir": 0.16}}, "without_it_on_the_same_k_points": {"sizes_of_spin_moments_μB": {"Mn": 3.48, "Fe": 2.35, "Ir": 0.17}}, "list_of_orders_from_another_structure_or_filling": [{"order": "spins opposed in 1/4 of the Fe–Mn pairs at 2.57 Å, half of the Fe–Fe pairs at 4.19 Å, 3/4 of the Fe–Mn pairs at 4.92 Å and all of the Mn–Mn pairs at 5.93 Å (1.9 μB on Fe)", "energy_meV_per_magnetic_atom": -52}, {"order": "spins opposed in 1/4 of the Fe–Mn pairs at 2.57 Å, none of the Fe–Fe pairs at 4.19 Å, 1/4 of the Fe–Mn pairs at 4.92 Å and none of the Mn–Mn pairs at 5.93 Å", "energy_meV_per_magnetic_atom": -36}, {"order": "spins opposed in half of the Fe–Mn pairs at 2.57 Å, 2/3 of the Fe–Fe pairs at 4.19 Å, half of the Fe–Mn pairs at 4.92 Å and none of the Mn–Mn pairs at 5.93 Å", "energy_meV_per_magnetic_atom": -35}, {"order": "the ground state's order (spins opposed in 1/4 of the Fe–Mn pairs at 2.57 Å, half of the Fe–Fe pairs at 4.19 Å, 7/12 of the Fe–Mn pairs at 4.92 Å and 2/3 of the Mn–Mn pairs at 5.93 Å)", "energy_meV_per_magnetic_atom": -34}, {"order": "parallel spins", "energy_meV_per_magnetic_atom": 0}, {"order": "Fe opposed to Mn (spins opposed in all of the Fe–Mn pairs at 2.57 Å, none of the Fe–Fe pairs at 4.19 Å, all of the Fe–Mn pairs at 4.92 Å and none of the Mn–Mn pairs at 5.93 Å)", "energy_meV_per_magnetic_atom": 105}]}, "ground_state": {"method": "r²SCAN", "program": "dft", "energy_above_hull_meV_per_atom": 128}, "notes_on_the_results": {"notes": ["By their coarse meshes of k-points, the list's energies can be several meV off.", "The runs in the list of orders had another structure, spin state or filling of the orbitals than the ground state, so their energies don't measure the coupling of its spins.", "The crystal's relaxation began in space group F-43m with 4 atoms in the primitive cell, and didn't keep that symmetry.", "Spins are opposed in 1/4 of the Fe–Mn pairs at 2.59 Å. The spins form (010) layers 2.1 Å apart, two up and two down. In the usual cubic axes of the undistorted crystal, they are (110) layers.", "This is the lowest state found from 16 collinear starts. The list's distances and energies, per Mn or Fe atom, are from rougher runs with fewer k-points, on the structure to which parallel spins first relaxed. With the two compared states relaxed and with the full k-points, this state lies 25 meV per Mn or Fe atom below parallel spins. The order that is lowest in the list ends 5.1 meV per Mn or Fe atom above this one. The list leaves out further states, from −26 up.", "Parallel spins gain 42 meV per Mn or Fe atom by a distortion that changes the crystal's symmetry, to which an opposed order led, and the comparison allows for that."]}}